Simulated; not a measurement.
{"formula": "GdNbO4", "space_group": "C2/c", "property": "magnetic ground state among collinear orders", "method": {"name": "r²SCAN", "program": "dft", "known_error": "On compounds whose moments are Gd's in our tests, it told rightly whether a magnet has a net moment or is an antiferromagnet in 74 of 88, and gave a net moment to 14 of the 68 antiferromagnets."}, "notes": ["The moments are spins alone, and a site's is that within a sphere whose radius is about 0.4 of its atom's shortest bond.", "In a wide-gap oxide of Ti, V, Nb, Ta, Mo or W, the gap in r²SCAN is typically 0 to 15% below the measured edge of absorption, by our tests."], "caution": "Some of these results are doubtful; see the notes after them.", "values": {"magnetic_order": "antiferromagnetic", "kind_of_order_is_decided_in_this_method": true, "net_moment_μB_per_formula_unit": 0.0, "site_moments_μB": {"Gd": [6.88, -6.88]}, "list_of_orders": [{"order": "the ground state's order (spins opposed in all of the Gd–Gd pairs at 3.80 Å, all at 3.84 Å and none at 6.61 Å)", "energy_meV_per_magnetic_atom": -0.9}, {"order": "spins opposed in all of the Gd–Gd pairs at 3.80 Å, half at 3.84 Å and half at 6.61 Å", "energy_meV_per_magnetic_atom": -0.7}, {"order": "spins opposed in half of the Gd–Gd pairs at 3.80 Å, all at 3.84 Å and half at 6.61 Å", "energy_meV_per_magnetic_atom": -0.7}, {"order": "spins opposed in all of the Gd–Gd pairs at 3.80 Å, none at 3.84 Å and all at 6.61 Å", "energy_meV_per_magnetic_atom": -0.5}, {"order": "parallel spins", "energy_meV_per_magnetic_atom": 0}]}, "structure": {"cell": {"a": 7.151, "b": 11.12, "c": 5.127, "beta": 131.62}, "sites": [["Gd", "4e", 0, 0.1286, 0.25], ["Nb", "4e", 0, 0.6072, 0.25], ["O", "8f", 0.1571, 0.2909, 0.6611], ["O", "8f", 0.2444, 0.4674, 0.1968]], "relaxed_in": "r²SCAN", "starting_structure": "a calculated one from the Materials Project"}, "measured": ["The measured magnetic order is antiferromagnetic, at low temperature (quoted by Kelly et al., arXiv:2203.01658, 2022).", "A real order can be non-collinear, or repeat over a longer distance than any of the few arrangements that are calculated."], "ground_state": {"method": "r²SCAN", "program": "dft", "energy_above_hull_meV_per_atom": 0}, "notes_on_the_results": {"notes": ["By their coarse meshes of k-points, the list's energies can be several meV off.", "The lowest orders that were compared lie within 1 meV per magnetic atom of each other, so in this method the crystal would order only below about 10 K, if at all, unless other pairs of spins couple more strongly.", "Spins are opposed in all of the Gd–Gd pairs at 3.80 Å and in all at 3.84 Å. The spins form alternating (010) layers, 2.7 to 2.9 Å apart.", "This is the lowest state found from ten collinear starts. The list's distances and energies, per Gd, are from rougher runs with fewer k-points, on the structure relaxed from parallel spins. With the full k-points, and relaxed only where that promised a gain, this state lies 0.9 meV per Gd below parallel spins. The list leaves out further states, from −0.5 up."]}}